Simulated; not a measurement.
{"formula": "CaLaMgNbO6", "space_group": "Cm", "property": "Bader charges", "method": {"name": "r²SCAN, with Bader's analysis of the density", "program": "our DFT code", "known_error": "In our tests on over 100 crystals, our DFT code's and VASP's mean charges of an element differed by 0.01 e in the median, and by about 0.3 e at most, in perchlorates, where our DFT code's match a calculation with all the electrons."}, "notes": ["A Bader charge is not an oxidation state: in a salt it's usually smaller, and in an alloy it also counts how the atoms share the space.", "Our own script averages the atoms' charges, and gives any maximum of the density on a bond between two like atoms of a non-metal or metalloid to those atoms.", "The remaining notes are on the crystal's structure and ground state.", "In a wide-gap oxide of Ti, V, Nb, Ta, Mo or W, the gap in r²SCAN is typically 0 to 15% below the measured edge of absorption, by our tests."], "structure": {"cell": {"a": 9.667, "b": 5.579, "c": 5.591, "beta": 125.25}, "sites": [["Ca", "2a", 0, 0, 0], ["La", "2a", 0.4983, 0, 0.4675], ["Mg", "2a", 0.7498, 0, 0.2305], ["Nb", "2a", 0.248, 0, 0.7293], ["O", "2a", 0.0082, 0, 0.5885], ["O", "2a", 0.4931, 0, 0.8812], ["O", "4b", 0.1979, 0.2443, 0.4315], ["O", "4b", 0.3032, 0.2488, 0.0255]], "relaxed_in": "r²SCAN", "starting_structure": "a calculated one from the Alexandria database"}, "values": {"mean_charges_e": {"Ca": 1.62, "La": 2.15, "Mg": 1.76, "Nb": 2.84, "O": -1.39}, "mean_basin_volumes_Å3": {"Ca": 12.1, "La": 17.8, "Mg": 4.5, "Nb": 8.6, "O": 13.4}}, "ground_state": {"method": "r²SCAN", "program": "our DFT code", "energy_above_hull_meV_per_atom": 6, "magnetic_order": "none"}, "run_times": {"this_property": ["Our DFT code, r²SCAN single point with Bader charges (10 atoms, 300 k-points): 31 s on 4 vCPUs (AMD EPYC)."]}}